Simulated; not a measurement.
{"series": "Guests making the same hops into vacancies of amorphous Ru₇₂B₂₈, in which only the guest changes", "guest": "P", "host": "amorphous Ru₇₂B₂₈", "what": "One P atom on a site of Ru, hopping into a vacancy of that site's element beside it. A real glass needn't diffuse by vacancies, which can close up, above all when it's warm.", "method": "Plane-wave PAW DFT in our DFT code, in neutral cells at the host's own lattice, with a Gaussian smearing of 0.1 eV and no vibrational terms. r²SCAN relaxed the atoms to about 0.025 eV/Å, and ran climbing-image elastic bands to 0.06, at the one k-point (¼, ¼, ¼) and without the program's default test that a top has only one unstable direction. Its energies are single points with a search for lower electronic states, on a shifted 2×2×2 mesh, with a smooth cutoff centred on 510 eV, and are extrapolated to no smearing. PBEsol and RPBE have the same structures, scaled to the host's volume in that functional, with no relaxation or search of their own, so a very low barrier can come out negative. They start from r²SCAN's state, or for a foreign guest from V to Ni afresh, with a moment on it.", "search": "The learned potential PET-MAD-S 1.6 tried 24 random vacancies, each with up to three of its nearest like atoms. 24 stayed open at both ends of a hop with a barrier, and each took its easiest such hop. r²SCAN ran 12 of them for the host's own atom, and these are among those that it confirmed. So they aren't a fair sample of all its sites, and probably favour that atom over a guest. A guest starts from that atom's band. The potential also relaxed three bowed paths for it, and r²SCAN ran the lowest that went another way, if that was about as low. Other neighbours' hops, and the vacancy's way back round the guest, weren't tried.", "definitions": "The substitution energy is that of exchanging a host atom for the guest, with both elements as reservoirs. It and the binding count from any lower state to which the host relaxed once its atom was put back (host_settled_by_eV). A vacancy's formation energy is against its own element too. The binding is positive where the guest makes the vacancy cheaper to form. The barrier is the path's top over its start. The activation over the host's own atom is the guest's barrier, less that atom's on the same hop and less the binding. An element's reference is its crystal, relaxed in each functional: black P, which swells by over 30% in RPBE; hexagonal close-packed Ru. A rate is (kT/h) exp(−barrier/kT), with that prefactor assumed, for a guest that is already at the start. It ignores the hop back, and so is no rate of diffusion. Neighbours lie within 0.45 Å of the sum of the two covalent radii. Charges and volumes are Bader's, and are null where the program warned of unstable basins at or beside the guest, and for Be, whose charges proved erratic. Moments are Hirshfeld's, and in a host that is otherwise no magnet a small one on the cell alone may be an artefact. atoms_near lists those within 3.6 Å of the guest, by their x, y and z from it in Å. band is at the one k-point, and gives each image's distance of the guest from its start in Å, and its energy in eV. Of the other bands, an unfinished one was usually stopped as too high, so its top is no saddle, and one to no well ends under 0.05 eV below its top. band's_warnings are the program's own codes. estimated_change_at_a_relaxed_volume_eV comes from the pressures and the bulk modulus, and isn't included in any value.", "lab_check": "This missed its check. In 16 cases in Pd–Cu–Si and Fe–Ni–B glasses, changes between guests in the main method's mean activation over the host's own atom were set against those in measured activation energies of diffusion (as tabulated by Faupel et al., Rev. Mod. Phys., 2003). They were off by a mean of 0.92 eV, or 105% of their measured size, and 20 of the 45 over 0.3 eV had the right sign. No barrier, binding, substitution energy or vacancy's energy was checked by itself.", "known_errors": "Sites differ, and one guest's barriers in one host scatter by a median 60% of their mean. A missed path leaves a barrier too high. Twice as many bowed paths from another seed moved 48 barriers by a mean of 0.000 eV (0.0% of their mean size). Going from the one k-point to the mesh moved 1309 barriers of voids and vacancies by a mean of 0.05 eV (5% of their mean size), and a 3×3×3 mesh then moved 16 voids' barriers by a mean of 0.02 eV (1% of their mean size). VASP's r²SCAN, on the same structures, differed from 23 barriers by a mean of 0.005 eV (0.5% of their mean size). The test of a top's order left 13 voids' barriers unchanged, 12 of them in metallic glasses. Three more, in trial cells of nitrides, gave no comparison, as the repeat found a lower start. No larger cell was tried.", "the_host": {"cells": "3 periodic cells with no surface, chosen from four or five for a low energy and no strong Bragg peak, though so small a cell can be partly ordered or demixed. Learned potentials quenched them from the melt (NEP89, under 1 GPa, at about 10, 40 and 600 K/ps). The learned PET-MAD-S 1.6 annealed each briefly and kept whichever of 270 or more local disturbances, swaps of unlike atoms among them, lowered it, and r²SCAN relaxed it to about zero stress. Such a glass can still settle further, and a deposited film can be more porous, less pure or crystalline.", "atoms_in_a_cell": {"B": 30, "Ru": 78}, "in_r²SCAN_without_spin": {"density_g_cm3": 10.73, "one_cell's_rough_bulk_modulus_GPa": 310, "states_at_the_Fermi_level_per_eV_and_atom": 0.76, "mean_Bader_charges_e": {"B": -0.12, "Ru": 0.05}}}, "over_the_hops": {"on_Ru_sites": {"substitution_energy_eV": {"count": 4, "mean": {"r²SCAN": -0.41, "PBEsol": -0.52, "RPBE": -0.33}, "r²SCAN's_range": [-0.81, -0.05], "r²SCAN's_standard_error": 0.2, "methods'_agreement_beyond_0.05_eV": {"on_each_member's_sign": {"agree": 2, "disagree": 0, "too_close_to_tell": 2}, "on_each_pair's_order": {"agree": 4, "disagree": 0, "too_close_to_tell": 2}}}, "binding_to_the_vacancy_eV": {"count": 4, "mean": {"r²SCAN": 0.37, "PBEsol": 0.36, "RPBE": 0.31}, "r²SCAN's_range": [0.22, 0.47], "r²SCAN's_standard_error": 0.06, "methods'_agreement_beyond_0.05_eV": {"on_each_member's_sign": {"agree": 4, "disagree": 0}, "on_each_pair's_order": {"agree": 3, "disagree": 0, "too_close_to_tell": 3}}}, "barrier_eV": {"count": 2, "mean": {"r²SCAN": 0.96, "PBEsol": 0.88, "RPBE": 0.88}, "r²SCAN's_range": [0.67, 1.24], "r²SCAN's_standard_error": 0.29, "methods'_agreement_beyond_0.05_eV": {"on_each_member's_sign": {"agree": 2, "disagree": 0}, "on_each_pair's_order": {"agree": 1, "disagree": 0}}}, "activation_over_the_host's_own_atom_eV": {"count": 2, "mean": {"r²SCAN": 0.11, "PBEsol": 0.19, "RPBE": 0.17}, "r²SCAN's_range": [-0.19, 0.42], "r²SCAN's_standard_error": 0.31, "methods'_agreement_beyond_0.05_eV": {"on_each_member's_sign": {"agree": 2, "disagree": 0}, "on_each_pair's_order": {"agree": 1, "disagree": 0}}}}}, "hops": [{"hop": 1, "cell": 1, "between_sites_of": "Ru", "doubts": ["Some of these results are doubtful; see the notes after them."], "barrier_eV": {"r²SCAN": 0.67, "PBEsol": 0.58, "RPBE": 0.61}, "end_over_start_eV": {"r²SCAN": 0.24, "PBEsol": 0.22, "RPBE": 0.21}, "substitution_energy_eV": {"r²SCAN": -0.09, "PBEsol": -0.29, "RPBE": -0.02}, "binding_to_the_vacancy_eV": {"r²SCAN": 0.34, "PBEsol": 0.3, "RPBE": 0.25}, "activation_over_the_host's_own_atom_eV": {"r²SCAN": -0.19, "PBEsol": -0.12, "RPBE": -0.09}, "barrier_of_the_host's_own_atom_eV": {"r²SCAN": 0.53, "PBEsol": 0.41, "RPBE": 0.45}, "vacancy's_formation_energy_with_no_guest_eV": {"r²SCAN": 1.32, "PBEsol": 1.59, "RPBE": 1.26}, "log10_of_the_hop's_rate_per_s": {"100 °C": {"r²SCAN": 3.8, "PBEsol": 5.0, "RPBE": 4.6, "spread": 1.2}, "400 °C": {"r²SCAN": 8.1, "PBEsol": 8.8, "RPBE": 8.6, "spread": 0.7}}, "in_r²SCAN": {"with_no_vacancy": {"distance_from_the_site_Å": 0.4, "neighbours": {"B": {"count": 2, "shortest_Å": 2.22, "mean_Å": 2.28}, "Ru": {"count": 7, "shortest_Å": 2.37, "mean_Å": 2.48}}, "charge_e": -0.19, "volume_Å³": 12.0, "moment_μB": 0.0}, "at_the_start": {"neighbours": {"B": {"count": 2, "shortest_Å": 1.98, "mean_Å": 2.08}, "Ru": {"count": 6, "shortest_Å": 2.37, "mean_Å": 2.55}}, "charge_e": -0.22, "volume_Å³": 14.4, "moment_μB": 0.0, "atoms_near": "B 1.41 0.68 1.21; B -0.61 1.85 -0.98; Ru -1.02 -1.95 -0.86; Ru 0.37 0.56 -2.31; Ru -1.40 1.67 1.15; Ru -1.58 -1.12 1.70; Ru -2.27 0.40 -1.19; Ru 1.68 2.29 -0.48; B -0.12 -3.06 0.66; Ru 0.10 0.42 3.12; Ru 2.37 -1.24 2.15; Ru 3.50 0.71 0.32"}, "at_the_top": {"neighbours": {"B": {"count": 1, "shortest_Å": 2.1, "mean_Å": 2.1}, "Ru": {"count": 5, "shortest_Å": 2.33, "mean_Å": 2.56}}, "charge_e": -0.15, "volume_Å³": 15.3, "moment_μB": 0.0, "atoms_near": "B -0.09 1.36 1.59; Ru -0.58 0.87 -2.08; Ru 1.02 -0.51 2.23; Ru -2.09 -1.26 -0.65; Ru 0.32 2.52 -0.15; Ru 2.51 1.38 0.45; B -1.32 -2.52 0.83; Ru 2.20 -2.07 0.36; B 0.38 -2.74 1.36; B -1.68 2.42 -1.06; Ru -0.60 -1.70 -2.69; Ru 2.13 1.53 -2.10; Ru -0.13 -3.32 -0.70; Ru -2.79 -0.41 1.93; Ru -2.36 2.29 1.20"}, "moving_most_across_the_top": "the guest", "at_the_end": {"neighbours": {"Ru": {"count": 6, "shortest_Å": 2.29, "mean_Å": 2.46}}, "charge_e": -0.11, "volume_Å³": 14.5, "moment_μB": 0.0}, "jump_Å": 2.26, "neighbours_left_behind": 6, "other_atoms_that_moved_over_1_Å": [], "band": [[0.0, 0.0], [0.2, 0.05], [0.6, 0.16], [0.9, 0.47], [1.4, 0.62], [1.9, 0.28], [1.9, 0.39], [2.3, 0.19]], "moved_with_spin": false, "rise_in_the_cell's_pressure_from_start_to_top_GPa": -0.59, "estimated_change_at_a_relaxed_volume_eV": {"barrier": -0.02}}, "notes_on_the_results": {"doubts": ["At the start, a host atom lies over 1 Å from its place in the hop of the host's own atom.", "At the end, a host atom lies over 1 Å from its place in the hop of the host's own atom."]}}, {"hop": 2, "cell": 1, "between_sites_of": "Ru", "no_barrier": "From both sites the guest relaxed to within 1 Å of one place, so it makes no hop between them.", "substitution_energy_eV": {"r²SCAN": -0.81, "PBEsol": -0.89, "RPBE": -0.73}, "binding_to_the_vacancy_eV": {"r²SCAN": 0.22, "PBEsol": 0.25, "RPBE": 0.18}, "barrier_of_the_host's_own_atom_eV": {"r²SCAN": 0.56, "PBEsol": 0.57, "RPBE": 0.46}, "vacancy's_formation_energy_with_no_guest_eV": {"r²SCAN": 1.85, "PBEsol": 2.08, "RPBE": 1.79}, "in_r²SCAN": {"with_no_vacancy": {"distance_from_the_site_Å": 0.4, "neighbours": {"Ru": {"count": 8, "shortest_Å": 2.33, "mean_Å": 2.53}}, "charge_e": -0.17, "volume_Å³": 12.7, "moment_μB": 0.0}, "at_the_start": {"neighbours": {"Ru": {"count": 7, "shortest_Å": 2.34, "mean_Å": 2.51}}, "charge_e": -0.15, "volume_Å³": 13.8, "moment_μB": 0.0, "atoms_near": "Ru 1.18 1.12 1.68; Ru 0.15 -0.45 -2.32; Ru 2.02 0.97 -0.80; Ru -1.82 0.43 1.52; Ru 0.12 -1.48 1.90; B -1.26 -1.93 -1.44; Ru -1.94 1.56 -1.09; B -2.01 -0.39 -1.91; Ru -0.26 2.94 0.13; B 2.87 -0.60 0.57; B -0.49 0.27 3.25; Ru -3.00 -1.36 -0.30; B 2.13 -2.10 1.47; B 2.10 -1.20 -2.41; Ru 0.28 2.34 -2.59; Ru -1.31 -3.34 0.24"}}}, {"hop": 3, "cell": 2, "between_sites_of": "Ru", "doubts": ["Some of these results are doubtful; see the notes after them."], "barrier_eV": {"r²SCAN": 1.24, "PBEsol": 1.17, "RPBE": 1.15}, "end_over_start_eV": {"r²SCAN": 1.19, "PBEsol": 1.07, "RPBE": 1.05}, "substitution_energy_eV": {"r²SCAN": -0.69, "PBEsol": -0.87, "RPBE": -0.59}, "binding_to_the_vacancy_eV": {"r²SCAN": 0.45, "PBEsol": 0.33, "RPBE": 0.37}, "activation_over_the_host's_own_atom_eV": {"r²SCAN": 0.42, "PBEsol": 0.5, "RPBE": 0.43}, "barrier_of_the_host's_own_atom_eV": {"r²SCAN": 0.37, "PBEsol": 0.34, "RPBE": 0.35}, "vacancy's_formation_energy_with_no_guest_eV": {"r²SCAN": 1.36, "PBEsol": 1.6, "RPBE": 1.32}, "log10_of_the_hop's_rate_per_s": {"100 °C": {"r²SCAN": -3.9, "PBEsol": -3.0, "RPBE": -2.6, "spread": 1.3}, "400 °C": {"r²SCAN": 3.8, "PBEsol": 4.4, "RPBE": 4.6, "spread": 0.8}}, "in_r²SCAN": {"with_no_vacancy": {"distance_from_the_site_Å": 0.3, "neighbours": {"Ru": {"count": 9, "shortest_Å": 2.29, "mean_Å": 2.57}}, "charge_e": -0.18, "volume_Å³": 12.3, "moment_μB": 0.0}, "at_the_start": {"neighbours": {"Ru": {"count": 6, "shortest_Å": 2.32, "mean_Å": 2.41}}, "charge_e": -0.14, "volume_Å³": 13.7, "moment_μB": 0.0, "atoms_near": "Ru 1.21 -0.43 1.94; Ru -0.53 1.77 -1.42; Ru 1.25 -1.92 -0.57; Ru -0.79 -1.98 1.11; Ru 1.80 0.51 -1.68; Ru 1.57 1.93 0.40; B -2.32 0.84 -0.84; B -0.22 0.32 -3.04; Ru 0.04 1.96 2.45; Ru -2.09 2.28 0.76; Ru -3.11 -0.27 0.84; Ru 3.29 -0.16 0.41; B -3.02 -0.70 -1.27; B -2.29 1.11 2.45; Ru -1.13 -0.32 3.34; B 0.68 -2.49 2.50"}, "at_the_top": {"neighbours": {"B": {"count": 1, "shortest_Å": 2.01, "mean_Å": 2.01}, "Ru": {"count": 6, "shortest_Å": 2.24, "mean_Å": 2.55}}, "charge_e": -0.2, "volume_Å³": 14.1, "moment_μB": 0.0, "atoms_near": "B -1.68 1.10 -0.19; Ru 1.65 -1.49 0.26; Ru 1.97 1.02 -0.85; Ru -0.59 -1.58 1.71; B -0.26 0.90 -2.45; Ru 0.93 -0.83 -2.31; Ru 1.33 0.06 2.47; Ru -0.39 2.61 -1.09; B -2.93 -0.02 -0.69; Ru -2.79 0.15 1.46; Ru -0.61 -3.09 -0.41; B -1.11 -0.60 -3.04; Ru 2.04 2.45 1.29; Ru -1.76 2.71 1.28; Ru -2.38 1.20 -2.36"}, "moving_most_across_the_top": "the guest", "at_the_end": {"neighbours": {"B": {"count": 1, "shortest_Å": 1.98, "mean_Å": 1.98}, "Ru": {"count": 5, "shortest_Å": 2.2, "mean_Å": 2.45}}, "charge_e": -0.19, "volume_Å³": 13.6, "moment_μB": 0.0}, "jump_Å": 1.47, "neighbours_left_behind": 3, "other_atoms_that_moved_over_1_Å": [], "band": [[0.0, 0.0], [0.0, 0.07], [0.0, 0.18], [0.1, 0.29], [0.1, 0.34], [0.3, 0.67], [0.8, 1.14], [1.5, 1.08]], "other_bands'_tops_eV": ["1.14"], "moved_with_spin": false, "rise_in_the_cell's_pressure_from_start_to_top_GPa": 0.13, "estimated_change_at_a_relaxed_volume_eV": {"barrier": 0.0}}, "notes_on_the_results": {"doubts": ["The end lies under 0.05 eV below the top, on the band or in the single points, so the guest may fall straight back."]}}, {"hop": 4, "cell": 3, "between_sites_of": "Ru", "no_barrier": "From both sites the guest relaxed to within 1 Å of one place, so it makes no hop between them.", "doubts": ["Some of these results are doubtful; see the notes after them."], "substitution_energy_eV": {"r²SCAN": -0.05, "PBEsol": -0.04, "RPBE": 0.01}, "binding_to_the_vacancy_eV": {"r²SCAN": 0.47, "PBEsol": 0.56, "RPBE": 0.43}, "barrier_of_the_host's_own_atom_eV": {"r²SCAN": 1.7, "PBEsol": 1.74, "RPBE": 1.56}, "vacancy's_formation_energy_with_no_guest_eV": {"r²SCAN": 1.11, "PBEsol": 1.45, "RPBE": 1.13}, "in_r²SCAN": {"with_no_vacancy": {"distance_from_the_site_Å": 0.5, "neighbours": {"Ru": {"count": 6, "shortest_Å": 2.31, "mean_Å": 2.42}}, "charge_e": -0.04, "volume_Å³": 12.6, "moment_μB": 0.0}, "at_the_start": {"neighbours": {"B": {"count": 1, "shortest_Å": 2.05, "mean_Å": 2.05}, "Ru": {"count": 5, "shortest_Å": 2.31, "mean_Å": 2.42}}, "charge_e": -0.1, "volume_Å³": 13.4, "moment_μB": 0.0, "atoms_near": "B -0.66 0.89 -1.72; Ru -1.51 -0.32 1.72; Ru 1.58 -1.58 -0.68; Ru 0.66 2.17 -0.71; Ru -2.11 -0.83 -0.87; B 1.74 1.49 1.20; Ru -0.54 -2.51 0.64; B 0.24 -1.14 2.59; B 2.07 -0.30 -2.18; Ru 2.48 -0.41 1.72; Ru 2.98 0.94 -0.53; B -1.26 2.61 -1.57; B -1.40 -2.67 -1.59; Ru 0.28 -0.22 -3.42; Ru 0.30 0.77 3.45"}}, "notes_on_the_results": {"doubts": ["At the start, a host atom lies over 1 Å from its place in the hop of the host's own atom."]}}], "run_times": ["r²SCAN relaxations and elastic bands in our DFT code, for a hop into a vacancy, 4 runs (107 atoms): 33 to 49 s each on one H200.", "searches for lower electronic states, and single points in r²SCAN, PBEsol and RPBE, in our DFT code, 4 runs (107 atoms): 2,518 to 3,201 s each on 16 vCPUs (AMD EPYC, Intel Xeon).", "a search for paths on the learned potential PET-MAD-S 1.6, 4 runs (107 atoms): 490 to 786 s each on 4 vCPUs (AMD EPYC).", "r²SCAN relaxations and elastic bands in our DFT code, for a hop into a vacancy, 4 runs (107 atoms): 19 to 58 s each on one H100.", "searches for lower electronic states, and single points in r²SCAN, PBEsol and RPBE, in our DFT code, 9 runs (107 to 108 atoms): 31 to 131 s each on one H100.", "r²SCAN relaxations in our DFT code, of a guest on the host's site, 4 runs (108 atoms): 182 to 303 s each on 8 vCPUs (AMD EPYC 9755, Intel Xeon 6975P-C).", "r²SCAN relaxation of an element's crystal in our DFT code, 2 runs (2 to 4 atoms): 12 to 27 s each on 8 vCPUs (AMD EPYC).", "PBEsol relaxation of an element's crystal in our DFT code, 2 runs (2 to 4 atoms): 9 to 21 s each on 8 vCPUs (AMD EPYC).", "RPBE relaxation of an element's crystal in our DFT code, 2 runs (2 to 4 atoms): 8 to 36 s each on 8 vCPUs (AMD EPYC).", "searches for lower electronic states, and single points in r²SCAN, PBEsol and RPBE, in our DFT code, 2 runs (108 atoms): 33 to 41 s each on one H200."]}